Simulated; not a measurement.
{"material": "amorphous Ta₀.₈Sr₀.₂O₂.₂ on GaN", "family": "amorphous insulators on GaN and silicon carbide", "design": {"channel": "GaN", "host": "Ta", "guest": "Sr", "share": 0.2, "nitrogen": 0}, "what": "one periodic stack of amorphous Ta₀.₈Sr₀.₂O₂.₂ and GaN(0001), with two interfaces", "formula": "Ga120Sr6Ta24H18N120O75", "method": "Quenched from the melt with the learned potential PET-MAD, and partly relaxed in r²SCAN with the channel's inner planes held. The barriers use this stack's line-up, HSE06 edges for the channel, and dielectric-dependent PBE0 edges for the vibrating glass. The channel is two mirrored halves, whose backs are capped with hydrogen and face each other across a gap.", "check_against_measurements": {"summary": "Barriers for holes were compared with 18 photoemission values from three groups, mostly of simple oxides on GaN. A change of insulator within one group's values was 0.63 eV off, against 1.03 eV for predicting no change, but among the metal oxides alone it was hardly better than predicting no change. Barriers for electrons failed the same check (1.6 eV off, no better than no change), and oxynitrides, the interface's own dipole and the other properties are unchecked.", "properties": {"barrier for holes": {"bar": "missed, with an error in a change of 0.63 eV, where 0.5 was allowed and predicting no change gives 1.03", "least_change_taken_as_resolved": "0.65 eV"}}, "failed": {"barrier for electrons": "an error in a change of 1.63 eV, against a bar of 0.50 and 1.60 for predicting no change"}}, "known_limit": "Against 12 measured cases on GaN and SiC, ten of this method's conduction edges were within about 0.8 eV, as often high as low. MgO's was about 3 eV too low, and that of an oxide of Al and Ti 1.5 eV too high. So a change in the barrier for electrons between insulators was no better than predicting none.", "caveats": ["By our own rule, a cell is partly crystallised if its cations' strongest Bragg peak is over half a perfect crystal's. Glassy ones have 0.15 to 0.4 of it, and some lie between.", "The hybrid's gaps of these glasses can miss those of real films by about 2 eV either way. Silica's is 9.9 eV against a measured 8.9 (Afanas'ev and Stesmans, 2000), and MgO's barriers on GaN are 2.3 eV for holes and 0.1 for electrons, against a measured 1.2 and 2.8 (Supardan and colleagues, 2019)."], "against_photoemission": "This very pair wasn't compared. In the check's Ta₂O₅ on GaN, the insulator's conduction edge over the channel's valence edge is 0.78 eV above one group's measured value, and the barrier for holes is 0.44 eV above one group's measured value. This design may miss by another amount.", "quench_ps": 13.8, "partly_crystallised": false, "strongest_bragg_peak_of_the_cations": 0.261, "barriers_ev": {"electrons": 1.28, "holes": 1.466}, "r2scan_gap_at_one_k_point_ev": 2.268, "largest_force_left_ev_angstrom": 0.067, "structure_from_learned_potential": {"lattice_angstrom": [[9.567, 5.524, 0.0], [-9.567, 5.524, 0.0], [0.0, 0.0, 45.216]], "sites_fractional": [["Ga", 0.9975, 0.4987, 0.6189], ["Ga", 0.1671, 0.8325, 0.6224], ["Ga", 0.0033, 0.0057, 0.622], ["Ga", 0.1691, 0.3349, 0.6191], ["Ga", 0.3218, 0.6617, 0.6215], ["Ga", 0.3336, 0.1692, 0.6186], ["Ga", 0.5002, 0.5005, 0.6205], ["Ga", 0.665, 0.8345, 0.6232], ["Ga", 0.498, 0.0003, 0.6209], ["Ga", 0.6662, 0.3344, 0.6201], ["Ga", 0.8316, 0.6645, 0.621], ["Ga", 0.8342, 0.1682, 0.6193], ["N", 0.1612, 0.6675, 0.6054], ["N", 0.3309, 0.9994, 0.6064], ["N", 0.1668, 0.1671, 0.6052], ["N", 0.335, 0.5037, 0.6065], ["N", 0.4953, 0.8299, 0.6085], ["N", 0.5004, 0.3341, 0.6054], ["N", 0.6672, 0.6703, 0.6075], ["N", 0.8324, 0.9989, 0.6075], ["N", 0.6658, 0.1664, 0.6067], ["N", 0.8306, 0.4998, 0.6052], ["N", 0.0002, 0.8351, 0.6084], ["N", 0.0014, 0.3334, 0.6058], ["Ga", 0.1661, 0.6674, 0.5629], ["Ga", 0.3326, 0.9994, 0.5633], ["Ga", 0.1664, 0.1664, 0.5627], ["Ga", 0.3339, 0.5009, 0.5633], ["Ga", 0.4994, 0.8324, 0.5642], ["Ga", 0.5004, 0.3335, 0.5628], ["Ga", 0.6671, 0.6675, 0.5639], ["Ga", 0.8333, 0.999, 0.5638], ["Ga", 0.6662, 0.1665, 0.5633], ["Ga", 0.8327, 0.5002, 0.5628], ["Ga", 0.0006, 0.8339, 0.5643], ["Ga", 0.0003, 0.3335, 0.5628], ["N", 0.0, 0.5, 0.5489], ["N", 0.1667, 0.8333, 0.5489], ["N", 0.0, 0.0, 0.5489], ["N", 0.1667, 0.3333, 0.5489], ["N", 0.3333, 0.6667, 0.5489], ["N", 0.3333, 0.1667, 0.5489], ["N", 0.5, 0.5, 0.5489], ["N", 0.6667, 0.8333, 0.5489], ["N", 0.5, 0.0, 0.5489], ["N", 0.6667, 0.3333, 0.5489], ["N", 0.8333, 0.6667, 0.5489], ["N", 0.8333, 0.1667, 0.5489], ["Ga", 0.0, 0.5, 0.5056], ["Ga", 0.1667, 0.8333, 0.5056], ["Ga", 0.0, 0.0, 0.5056], ["Ga", 0.1667, 0.3333, 0.5056], ["Ga", 0.3333, 0.6667, 0.5056], ["Ga", 0.3333, 0.1667, 0.5056], ["Ga", 0.5, 0.5, 0.5056], ["Ga", 0.6667, 0.8333, 0.5056], ["Ga", 0.5, 0.0, 0.5056], ["Ga", 0.6667, 0.3333, 0.5056], ["Ga", 0.8333, 0.6667, 0.5056], ["Ga", 0.8333, 0.1667, 0.5056], ["N", 0.1667, 0.6667, 0.4915], ["N", 0.3333, 1.0, 0.4915], ["N", 0.1667, 0.1667, 0.4915], ["N", 0.3333, 0.5, 0.4915], ["N", 0.5, 0.8333, 0.4915], ["N", 0.5, 0.3333, 0.4915], ["N", 0.6667, 0.6667, 0.4915], ["N", 0.8333, 1.0, 0.4915], ["N", 0.6667, 0.1667, 0.4915], ["N", 0.8333, 0.5, 0.4915], ["N", 0.0, 0.8333, 0.4915], ["N", 1.0, 0.3333, 0.4915], ["Ga", 0.1667, 0.6667, 0.4482], ["Ga", 0.3333, 1.0, 0.4482], ["Ga", 0.1667, 0.1667, 0.4482], ["Ga", 0.3333, 0.5, 0.4482], ["Ga", 0.5, 0.8333, 0.4482], ["Ga", 0.5, 0.3333, 0.4482], ["Ga", 0.6667, 0.6667, 0.4482], ["Ga", 0.8333, 1.0, 0.4482], ["Ga", 0.6667, 0.1667, 0.4482], ["Ga", 0.8333, 0.5, 0.4482], ["Ga", 0.0, 0.8333, 0.4482], ["Ga", 1.0, 0.3333, 0.4482], ["N", 0.0, 0.5, 0.4341], ["N", 0.1667, 0.8333, 0.4341], ["N", 0.0, 0.0, 0.4341], ["N", 0.1667, 0.3333, 0.4341], ["N", 0.3333, 0.6667, 0.4341], ["N", 0.3333, 0.1667, 0.4341], ["N", 0.5, 0.5, 0.4341], ["N", 0.6667, 0.8333, 0.4341], ["N", 0.5, 0.0, 0.4341], ["N", 0.6667, 0.3333, 0.4341], ["N", 0.8333, 0.6667, 0.4341], ["N", 0.8333, 0.1667, 0.4341], ["Ga", 0.0, 0.5, 0.3908], ["Ga", 0.1667, 0.8333, 0.3908], ["Ga", 0.0, 0.0, 0.3908], ["Ga", 0.1667, 0.3333, 0.3908], ["Ga", 0.3333, 0.6667, 0.3908], ["Ga", 0.3333, 0.1667, 0.3908], ["Ga", 0.5, 0.5, 0.3908], ["Ga", 0.6667, 0.8333, 0.3908], ["Ga", 0.5, 0.0, 0.3908], ["Ga", 0.6667, 0.3333, 0.3908], ["Ga", 0.8333, 0.6667, 0.3908], ["Ga", 0.8333, 0.1667, 0.3908], ["N", 0.1667, 0.6667, 0.3766], ["N", 0.3333, 1.0, 0.3766], ["N", 0.1667, 0.1667, 0.3766], ["N", 0.3333, 0.5, 0.3766], ["N", 0.5, 0.8333, 0.3766], ["N", 0.5, 0.3333, 0.3766], ["N", 0.6667, 0.6667, 0.3766], ["N", 0.8333, 1.0, 0.3766], ["N", 0.6667, 0.1667, 0.3766], ["N", 0.8333, 0.5, 0.3766], ["N", 0.0, 0.8333, 0.3766], ["N", 1.0, 0.3333, 0.3766], ["H", 0.3333, 1.0, 0.3541], ["H", 0.1667, 0.1667, 0.3541], ["H", 0.3333, 0.5, 0.3541], ["H", 0.5, 0.8333, 0.3541], ["H", 0.6667, 0.6667, 0.3541], ["H", 0.6667, 0.1667, 0.3541], ["H", 0.8333, 0.5, 0.3541], ["H", 0.0, 0.8333, 0.3541], ["H", 1.0, 0.3333, 0.3541], ["Ga", 0.9988, 0.4964, 0.9993], ["Ga", 0.1664, 0.8302, 0.0001], ["Ga", 0.0013, 0.999, 0.0013], ["Ga", 0.1645, 0.3316, 0.0014], ["Ga", 0.3337, 0.6662, 0.0001], ["Ga", 0.334, 0.1656, 0.9979], ["Ga", 0.4991, 0.4998, 0.0006], ["Ga", 0.6677, 0.8351, 0.003], ["Ga", 0.5038, 0.9968, 0.9994], ["Ga", 0.6674, 0.3301, 0.9988], ["Ga", 0.8328, 0.6694, 0.0001], ["Ga", 0.8342, 0.1653, 0.0012], ["N", 0.1642, 0.662, 0.0141], ["N", 0.3359, 0.9998, 0.0126], ["N", 0.1706, 0.1664, 0.0143], ["N", 0.3323, 0.4987, 0.0139], ["N", 0.4988, 0.831, 0.0154], ["N", 0.501, 0.3322, 0.0125], ["N", 0.6658, 0.6657, 0.0151], ["N", 0.8357, 0.0009, 0.0154], ["N", 0.6664, 0.1645, 0.0142], ["N", 0.8321, 0.5005, 0.0128], ["N", 0.0012, 0.8324, 0.0142], ["N", 0.9982, 0.3325, 0.0152], ["Ga", 0.166, 0.6657, 0.0572], ["Ga", 0.3341, 0.0004, 0.0566], ["Ga", 0.1679, 0.1668, 0.0573], ["Ga", 0.3335, 0.5004, 0.0573], ["Ga", 0.4994, 0.8332, 0.0579], ["Ga", 0.5001, 0.3327, 0.0567], ["Ga", 0.6669, 0.6664, 0.0578], ["Ga", 0.834, 0.0007, 0.0581], ["Ga", 0.6665, 0.1662, 0.0573], ["Ga", 0.8332, 0.4999, 0.0567], ["Ga", 0.0002, 0.833, 0.0574], ["Ga", 0.9998, 0.3336, 0.0578], ["N", 0.0, 0.5, 0.0716], ["N", 0.1667, 0.8333, 0.0716], ["N", 0.0, 0.0, 0.0716], ["N", 0.1667, 0.3333, 0.0716], ["N", 0.3333, 0.6667, 0.0716], ["N", 0.3333, 0.1667, 0.0716], ["N", 0.5, 0.5, 0.0716], ["N", 0.6667, 0.8333, 0.0716], ["N", 0.5, 0.0, 0.0716], ["N", 0.6667, 0.3333, 0.0716], ["N", 0.8333, 0.6667, 0.0716], ["N", 0.8333, 0.1667, 0.0716], ["Ga", 0.0, 0.5, 0.1149], ["Ga", 0.1667, 0.8333, 0.1149], ["Ga", 0.0, 0.0, 0.1149], ["Ga", 0.1667, 0.3333, 0.1149], ["Ga", 0.3333, 0.6667, 0.1149], ["Ga", 0.3333, 0.1667, 0.1149], ["Ga", 0.5, 0.5, 0.1149], ["Ga", 0.6667, 0.8333, 0.1149], ["Ga", 0.5, 0.0, 0.1149], ["Ga", 0.6667, 0.3333, 0.1149], ["Ga", 0.8333, 0.6667, 0.1149], ["Ga", 0.8333, 0.1667, 0.1149], ["N", 0.1667, 0.6667, 0.129], ["N", 0.3333, 1.0, 0.129], ["N", 0.1667, 0.1667, 0.129], ["N", 0.3333, 0.5, 0.129], ["N", 0.5, 0.8333, 0.129], ["N", 0.5, 0.3333, 0.129], ["N", 0.6667, 0.6667, 0.129], ["N", 0.8333, 1.0, 0.129], ["N", 0.6667, 0.1667, 0.129], ["N", 0.8333, 0.5, 0.129], ["N", 0.0, 0.8333, 0.129], ["N", 1.0, 0.3333, 0.129], ["Ga", 0.1667, 0.6667, 0.1723], ["Ga", 0.3333, 1.0, 0.1723], ["Ga", 0.1667, 0.1667, 0.1723], ["Ga", 0.3333, 0.5, 0.1723], ["Ga", 0.5, 0.8333, 0.1723], ["Ga", 0.5, 0.3333, 0.1723], ["Ga", 0.6667, 0.6667, 0.1723], ["Ga", 0.8333, 1.0, 0.1723], ["Ga", 0.6667, 0.1667, 0.1723], ["Ga", 0.8333, 0.5, 0.1723], ["Ga", 0.0, 0.8333, 0.1723], ["Ga", 1.0, 0.3333, 0.1723], ["N", 0.0, 0.5, 0.1865], ["N", 0.1667, 0.8333, 0.1865], ["N", 0.0, 0.0, 0.1865], ["N", 0.1667, 0.3333, 0.1865], ["N", 0.3333, 0.6667, 0.1865], ["N", 0.3333, 0.1667, 0.1865], ["N", 0.5, 0.5, 0.1865], ["N", 0.6667, 0.8333, 0.1865], ["N", 0.5, 0.0, 0.1865], ["N", 0.6667, 0.3333, 0.1865], ["N", 0.8333, 0.6667, 0.1865], ["N", 0.8333, 0.1667, 0.1865], ["Ga", 0.0, 0.5, 0.2298], ["Ga", 0.1667, 0.8333, 0.2298], ["Ga", 0.0, 0.0, 0.2298], ["Ga", 0.1667, 0.3333, 0.2298], ["Ga", 0.3333, 0.6667, 0.2298], ["Ga", 0.3333, 0.1667, 0.2298], ["Ga", 0.5, 0.5, 0.2298], ["Ga", 0.6667, 0.8333, 0.2298], ["Ga", 0.5, 0.0, 0.2298], ["Ga", 0.6667, 0.3333, 0.2298], ["Ga", 0.8333, 0.6667, 0.2298], ["Ga", 0.8333, 0.1667, 0.2298], ["N", 0.1667, 0.6667, 0.2439], ["N", 0.3333, 1.0, 0.2439], ["N", 0.1667, 0.1667, 0.2439], ["N", 0.3333, 0.5, 0.2439], ["N", 0.5, 0.8333, 0.2439], ["N", 0.5, 0.3333, 0.2439], ["N", 0.6667, 0.6667, 0.2439], ["N", 0.8333, 1.0, 0.2439], ["N", 0.6667, 0.1667, 0.2439], ["N", 0.8333, 0.5, 0.2439], ["N", 0.0, 0.8333, 0.2439], ["N", 1.0, 0.3333, 0.2439], ["H", 0.3333, 1.0, 0.2665], ["H", 0.1667, 0.1667, 0.2665], ["H", 0.3333, 0.5, 0.2665], ["H", 0.5, 0.8333, 0.2665], ["H", 0.6667, 0.6667, 0.2665], ["H", 0.6667, 0.1667, 0.2665], ["H", 0.8333, 0.5, 0.2665], ["H", 0.0, 0.8333, 0.2665], ["H", 1.0, 0.3333, 0.2665], ["O", 0.0245, 0.1993, 0.7104], ["O", 0.3359, 0.6877, 0.9598], ["O", 0.0099, 0.6494, 0.704], ["Ta", 0.847, 0.503, 0.685], ["O", 0.0349, 0.067, 0.8117], ["O", 0.9091, 0.2558, 0.8462], ["O", 0.6195, 0.4602, 0.7908], ["O", 0.1675, 0.8152, 0.9598], ["O", 0.5091, 0.4811, 0.6603], ["O", 0.4057, 0.7174, 0.6987], ["O", 0.0548, 0.5409, 0.8429], ["Ta", 0.154, 0.5526, 0.7698], ["O", 0.2765, 0.802, 0.8498], ["O", 0.3483, 0.3316, 0.7072], ["Ta", 0.7162, 0.6153, 0.8176], ["O", 0.4657, 0.8834, 0.9072], ["Sr", 0.4764, 0.5115, 0.755], ["Ta", 0.9162, 0.9593, 0.7818], ["O", 0.4798, 0.0064, 0.6611], ["O", 0.6747, 0.4753, 0.7102], ["O", 0.3401, 0.1763, 0.6605], ["O", 0.0316, 0.034, 0.6624], ["Ta", 0.6612, 0.4162, 0.8828], ["O", 0.4344, 0.6535, 0.8603], ["Ta", 0.1157, 0.734, 0.8308], ["Ta", 0.8292, 0.32, 0.9352], ["O", 0.2329, 0.6165, 0.6585], ["O", 0.7286, 0.2815, 0.7974], ["O", 0.6167, 0.4948, 0.8514], ["Ta", 0.6549, 0.6682, 0.9389], ["O", 0.8287, 0.4459, 0.9059], ["O", 0.3431, 0.1744, 0.9564], ["Ta", 0.2142, 0.6937, 0.6935], ["O", 0.3934, 0.2434, 0.7661], ["O", 0.0033, 0.0151, 0.961], ["Ta", 0.8486, 0.1165, 0.8767], ["O", 0.51, 0.0757, 0.7685], ["O", 0.9941, 0.4137, 0.7884], ["Ta", 0.8736, 0.3869, 0.8237], ["O", 0.972, 0.2793, 0.9074], ["Sr", 0.2465, 0.9918, 0.759], ["O", 0.0126, 0.9695, 0.7492], ["Ta", 0.5353, 0.2538, 0.7893], ["O", 0.605, 0.7682, 0.9124], ["O", 0.2889, 0.5186, 0.7803], ["O", 0.2805, 0.966, 0.9141], ["Ta", 0.5186, 0.3578, 0.6873], ["O", 0.7046, 0.0276, 0.716], ["O", 0.1755, 0.6712, 0.9101], ["O", 0.5174, 0.9726, 0.9589], ["O", 0.4962, 0.2649, 0.8985], ["O", 0.5701, 0.6636, 0.8056], ["Sr", 0.9781, 0.7084, 0.9179], ["O", 0.8328, 0.1673, 0.6604], ["O", 0.6773, 0.7377, 0.7205], ["Ta", 0.5966, 0.827, 0.7033], ["O", 0.8371, 0.645, 0.6617], ["O", 0.1837, 0.3199, 0.6589], ["O", 0.1932, 0.8369, 0.6639], ["O", 0.7023, 0.1344, 0.9077], ["Ta", 0.3046, 0.804, 0.9346], ["Sr", 0.9382, 0.8395, 0.6987], ["Ta", 0.0896, 0.9899, 0.8472], ["O", 0.82, 0.6939, 0.9594], ["O", 0.4856, 0.1774, 0.7067], ["O", 0.1665, 0.1838, 0.913], ["O", 0.9714, 0.0513, 0.8668], ["O", 0.1432, 0.9136, 0.8135], ["O", 0.9678, 0.4604, 0.9587], ["Ta", 0.5906, 0.9638, 0.7745], ["O", 0.6825, 0.3042, 0.9584], ["Sr", 0.1974, 0.5141, 0.8782], ["Sr", 0.4723, 0.0316, 0.8623], ["O", 0.9492, 0.4645, 0.6581], ["O", 0.5143, 0.8182, 0.7498], ["Ta", 0.0138, 0.1593, 0.9377], ["O", 0.8368, 0.1606, 0.9594], ["O", 0.1726, 0.7127, 0.7895], ["O", 0.8708, 0.5729, 0.8204], ["O", 0.7864, 0.0234, 0.776], ["Ta", 0.3144, 0.1448, 0.9161], ["Ta", 0.3511, 0.0218, 0.6863], ["O", 0.1653, 0.568, 0.728], ["O", 0.666, 0.8451, 0.6646], ["Ta", 0.5807, 0.777, 0.8394], ["O", 0.8362, 0.0094, 0.9155], ["O", 0.744, 0.7644, 0.8468], ["O", 0.5097, 0.5268, 0.9595], ["O", 0.1288, 0.3098, 0.9617], ["O", 0.1938, 0.0398, 0.7052], ["O", 0.6795, 0.972, 0.8605], ["O", 0.6639, 0.3481, 0.6612], ["O", 0.6984, 0.5807, 0.9072], ["O", 0.8429, 0.3443, 0.711], ["Ta", 0.173, 0.1943, 0.6872], ["Ta", 0.8545, 0.1911, 0.6997], ["O", 0.7268, 0.3334, 0.8557], ["O", 0.3048, 0.8747, 0.7151], ["O", 0.4541, 0.1747, 0.8234], ["O", 0.0271, 0.8058, 0.8623], ["O", 0.2493, 0.0929, 0.8682], ["Ta", 0.636, 0.9477, 0.9293], ["O", 0.8408, 0.7726, 0.791], ["O", 0.531, 0.8919, 0.8122], ["O", 0.6748, 0.8402, 0.9622]]}, "structure_after_r2scan": {"lattice_angstrom": [[9.567, 5.524, 0.0], [-9.567, 5.524, 0.0], [0.0, 0.0, 45.216]], "sites_fractional": [["Ga", 0.9962, 0.4979, 0.6189], ["Ga", 0.1662, 0.8319, 0.622], ["Ga", 0.0023, 0.0049, 0.6218], ["Ga", 0.1679, 0.3339, 0.619], ["Ga", 0.3209, 0.6609, 0.6215], ["Ga", 0.3326, 0.1684, 0.6183], ["Ga", 0.4993, 0.4999, 0.6203], ["Ga", 0.6638, 0.8339, 0.6233], ["Ga", 0.4974, 0.9995, 0.6207], ["Ga", 0.6653, 0.3339, 0.6199], ["Ga", 0.831, 0.6641, 0.621], ["Ga", 0.8332, 0.1675, 0.6194], ["N", 0.1603, 0.6665, 0.6054], ["N", 0.3304, 0.999, 0.6062], ["N", 0.166, 0.1665, 0.6051], ["N", 0.3338, 0.5029, 0.6065], ["N", 0.4943, 0.8291, 0.6084], ["N", 0.4996, 0.3337, 0.6053], ["N", 0.6664, 0.6698, 0.6076], ["N", 0.8314, 0.9983, 0.6075], ["N", 0.6652, 0.1661, 0.6066], ["N", 0.8297, 0.4993, 0.6051], ["N", 0.9994, 0.8346, 0.6082], ["N", 0.0003, 0.3327, 0.6058], ["Ga", 0.166, 0.6672, 0.5629], ["Ga", 0.3326, 0.9993, 0.5632], ["Ga", 0.1662, 0.1662, 0.5626], ["Ga", 0.3338, 0.5009, 0.5633], ["Ga", 0.4993, 0.8323, 0.5642], ["Ga", 0.5002, 0.3336, 0.5627], ["Ga", 0.667, 0.6676, 0.5639], ["Ga", 0.8331, 0.9991, 0.5639], ["Ga", 0.6662, 0.1668, 0.5633], ["Ga", 0.8327, 0.5002, 0.5628], ["Ga", 0.0004, 0.8336, 0.5642], ["Ga", 0.0002, 0.3334, 0.5628], ["N", 0.0, 0.5, 0.5489], ["N", 0.1667, 0.8333, 0.5489], ["N", 0.0, 0.0, 0.5489], ["N", 0.1667, 0.3333, 0.5489], ["N", 0.3333, 0.6667, 0.5489], ["N", 0.3333, 0.1667, 0.5489], ["N", 0.5, 0.5, 0.5489], ["N", 0.6667, 0.8333, 0.5489], ["N", 0.5, 0.0, 0.5489], ["N", 0.6667, 0.3333, 0.5489], ["N", 0.8333, 0.6667, 0.5489], ["N", 0.8333, 0.1667, 0.5489], ["Ga", 0.0, 0.5, 0.5056], ["Ga", 0.1667, 0.8333, 0.5056], ["Ga", 0.0, 0.0, 0.5056], ["Ga", 0.1667, 0.3333, 0.5056], ["Ga", 0.3333, 0.6667, 0.5056], ["Ga", 0.3333, 0.1667, 0.5056], ["Ga", 0.5, 0.5, 0.5056], ["Ga", 0.6667, 0.8333, 0.5056], ["Ga", 0.5, 0.0, 0.5056], ["Ga", 0.6667, 0.3333, 0.5056], ["Ga", 0.8333, 0.6667, 0.5056], ["Ga", 0.8333, 0.1667, 0.5056], ["N", 0.1667, 0.6667, 0.4915], ["N", 0.3333, 1.0, 0.4915], ["N", 0.1667, 0.1667, 0.4915], ["N", 0.3333, 0.5, 0.4915], ["N", 0.5, 0.8333, 0.4915], ["N", 0.5, 0.3333, 0.4915], ["N", 0.6667, 0.6667, 0.4915], ["N", 0.8333, 1.0, 0.4915], ["N", 0.6667, 0.1667, 0.4915], ["N", 0.8333, 0.5, 0.4915], ["N", 0.0, 0.8333, 0.4915], ["N", 1.0, 0.3333, 0.4915], ["Ga", 0.1667, 0.6667, 0.4482], ["Ga", 0.3333, 1.0, 0.4482], ["Ga", 0.1667, 0.1667, 0.4482], ["Ga", 0.3333, 0.5, 0.4482], ["Ga", 0.5, 0.8333, 0.4482], ["Ga", 0.5, 0.3333, 0.4482], ["Ga", 0.6667, 0.6667, 0.4482], ["Ga", 0.8333, 1.0, 0.4482], ["Ga", 0.6667, 0.1667, 0.4482], ["Ga", 0.8333, 0.5, 0.4482], ["Ga", 0.0, 0.8333, 0.4482], ["Ga", 1.0, 0.3333, 0.4482], ["N", 0.0, 0.5, 0.4341], ["N", 0.1667, 0.8333, 0.4341], ["N", 0.0, 0.0, 0.4341], ["N", 0.1667, 0.3333, 0.4341], ["N", 0.3333, 0.6667, 0.4341], ["N", 0.3333, 0.1667, 0.4341], ["N", 0.5, 0.5, 0.4341], ["N", 0.6667, 0.8333, 0.4341], ["N", 0.5, 0.0, 0.4341], ["N", 0.6667, 0.3333, 0.4341], ["N", 0.8333, 0.6667, 0.4341], ["N", 0.8333, 0.1667, 0.4341], ["Ga", 0.0, 0.5, 0.3908], ["Ga", 0.1667, 0.8333, 0.3908], ["Ga", 0.0, 0.0, 0.3908], ["Ga", 0.1667, 0.3333, 0.3908], ["Ga", 0.3333, 0.6667, 0.3908], ["Ga", 0.3333, 0.1667, 0.3908], ["Ga", 0.5, 0.5, 0.3908], ["Ga", 0.6667, 0.8333, 0.3908], ["Ga", 0.5, 0.0, 0.3908], ["Ga", 0.6667, 0.3333, 0.3908], ["Ga", 0.8333, 0.6667, 0.3908], ["Ga", 0.8333, 0.1667, 0.3908], ["N", 0.1667, 0.6667, 0.3766], ["N", 0.3333, 1.0, 0.3766], ["N", 0.1667, 0.1667, 0.3766], ["N", 0.3333, 0.5, 0.3766], ["N", 0.5, 0.8333, 0.3766], ["N", 0.5, 0.3333, 0.3766], ["N", 0.6667, 0.6667, 0.3766], ["N", 0.8333, 1.0, 0.3766], ["N", 0.6667, 0.1667, 0.3766], ["N", 0.8333, 0.5, 0.3766], ["N", 0.0, 0.8333, 0.3766], ["N", 1.0, 0.3333, 0.3766], ["H", 0.3333, 1.0, 0.3541], ["H", 0.1667, 0.1667, 0.3541], ["H", 0.3333, 0.5, 0.3541], ["H", 0.5, 0.8333, 0.3541], ["H", 0.6667, 0.6667, 0.3541], ["H", 0.6667, 0.1667, 0.3541], ["H", 0.8333, 0.5, 0.3541], ["H", 0.0, 0.8333, 0.3541], ["H", 1.0, 0.3333, 0.3541], ["Ga", 0.0008, 0.4978, 0.9993], ["Ga", 0.1689, 0.8318, 0.9998], ["Ga", 0.0034, 0.0005, 0.0014], ["Ga", 0.1663, 0.3328, 0.0016], ["Ga", 0.3356, 0.6677, 0.9997], ["Ga", 0.3361, 0.1671, 0.9979], ["Ga", 0.5013, 0.5017, 1.0], ["Ga", 0.6696, 0.8366, 0.0029], ["Ga", 0.5059, 0.9985, 0.9994], ["Ga", 0.6697, 0.3316, 0.9987], ["Ga", 0.8351, 0.671, 0.9999], ["Ga", 0.836, 0.1667, 0.0011], ["N", 0.1665, 0.6636, 0.0139], ["N", 0.338, 0.0013, 0.0126], ["N", 0.1726, 0.1676, 0.0144], ["N", 0.3346, 0.5004, 0.0137], ["N", 0.5007, 0.8323, 0.0153], ["N", 0.5032, 0.3342, 0.0124], ["N", 0.6677, 0.6671, 0.0149], ["N", 0.8378, 0.0024, 0.0154], ["N", 0.6686, 0.1662, 0.0142], ["N", 0.8342, 0.502, 0.0129], ["N", 0.0036, 0.8337, 0.0141], ["N", 0.9999, 0.3336, 0.0152], ["Ga", 0.1664, 0.6659, 0.0571], ["Ga", 0.3342, 0.0005, 0.0565], ["Ga", 0.168, 0.1669, 0.0574], ["Ga", 0.3337, 0.5006, 0.0572], ["Ga", 0.4996, 0.8333, 0.0578], ["Ga", 0.5004, 0.3332, 0.0565], ["Ga", 0.6669, 0.6664, 0.0577], ["Ga", 0.8342, 0.0009, 0.0581], ["Ga", 0.6667, 0.1664, 0.0573], ["Ga", 0.8335, 0.5002, 0.0567], ["Ga", 0.0005, 0.8332, 0.0574], ["Ga", 0.9997, 0.3336, 0.0578], ["N", 0.0, 0.5, 0.0716], ["N", 0.1667, 0.8333, 0.0716], ["N", 0.0, 0.0, 0.0716], ["N", 0.1667, 0.3333, 0.0716], ["N", 0.3333, 0.6667, 0.0716], ["N", 0.3333, 0.1667, 0.0716], ["N", 0.5, 0.5, 0.0716], ["N", 0.6667, 0.8333, 0.0716], ["N", 0.5, 0.0, 0.0716], ["N", 0.6667, 0.3333, 0.0716], ["N", 0.8333, 0.6667, 0.0716], ["N", 0.8333, 0.1667, 0.0716], ["Ga", 0.0, 0.5, 0.1149], ["Ga", 0.1667, 0.8333, 0.1149], ["Ga", 0.0, 0.0, 0.1149], ["Ga", 0.1667, 0.3333, 0.1149], ["Ga", 0.3333, 0.6667, 0.1149], ["Ga", 0.3333, 0.1667, 0.1149], ["Ga", 0.5, 0.5, 0.1149], ["Ga", 0.6667, 0.8333, 0.1149], ["Ga", 0.5, 0.0, 0.1149], ["Ga", 0.6667, 0.3333, 0.1149], ["Ga", 0.8333, 0.6667, 0.1149], ["Ga", 0.8333, 0.1667, 0.1149], ["N", 0.1667, 0.6667, 0.129], ["N", 0.3333, 1.0, 0.129], ["N", 0.1667, 0.1667, 0.129], ["N", 0.3333, 0.5, 0.129], ["N", 0.5, 0.8333, 0.129], ["N", 0.5, 0.3333, 0.129], ["N", 0.6667, 0.6667, 0.129], ["N", 0.8333, 1.0, 0.129], ["N", 0.6667, 0.1667, 0.129], ["N", 0.8333, 0.5, 0.129], ["N", 0.0, 0.8333, 0.129], ["N", 1.0, 0.3333, 0.129], ["Ga", 0.1667, 0.6667, 0.1723], ["Ga", 0.3333, 1.0, 0.1723], ["Ga", 0.1667, 0.1667, 0.1723], ["Ga", 0.3333, 0.5, 0.1723], ["Ga", 0.5, 0.8333, 0.1723], ["Ga", 0.5, 0.3333, 0.1723], ["Ga", 0.6667, 0.6667, 0.1723], ["Ga", 0.8333, 1.0, 0.1723], ["Ga", 0.6667, 0.1667, 0.1723], ["Ga", 0.8333, 0.5, 0.1723], ["Ga", 0.0, 0.8333, 0.1723], ["Ga", 1.0, 0.3333, 0.1723], ["N", 0.0, 0.5, 0.1865], ["N", 0.1667, 0.8333, 0.1865], ["N", 0.0, 0.0, 0.1865], ["N", 0.1667, 0.3333, 0.1865], ["N", 0.3333, 0.6667, 0.1865], ["N", 0.3333, 0.1667, 0.1865], ["N", 0.5, 0.5, 0.1865], ["N", 0.6667, 0.8333, 0.1865], ["N", 0.5, 0.0, 0.1865], ["N", 0.6667, 0.3333, 0.1865], ["N", 0.8333, 0.6667, 0.1865], ["N", 0.8333, 0.1667, 0.1865], ["Ga", 0.0, 0.5, 0.2298], ["Ga", 0.1667, 0.8333, 0.2298], ["Ga", 0.0, 0.0, 0.2298], ["Ga", 0.1667, 0.3333, 0.2298], ["Ga", 0.3333, 0.6667, 0.2298], ["Ga", 0.3333, 0.1667, 0.2298], ["Ga", 0.5, 0.5, 0.2298], ["Ga", 0.6667, 0.8333, 0.2298], ["Ga", 0.5, 0.0, 0.2298], ["Ga", 0.6667, 0.3333, 0.2298], ["Ga", 0.8333, 0.6667, 0.2298], ["Ga", 0.8333, 0.1667, 0.2298], ["N", 0.1667, 0.6667, 0.2439], ["N", 0.3333, 1.0, 0.2439], ["N", 0.1667, 0.1667, 0.2439], ["N", 0.3333, 0.5, 0.2439], ["N", 0.5, 0.8333, 0.2439], ["N", 0.5, 0.3333, 0.2439], ["N", 0.6667, 0.6667, 0.2439], ["N", 0.8333, 1.0, 0.2439], ["N", 0.6667, 0.1667, 0.2439], ["N", 0.8333, 0.5, 0.2439], ["N", 0.0, 0.8333, 0.2439], ["N", 1.0, 0.3333, 0.2439], ["H", 0.3333, 1.0, 0.2665], ["H", 0.1667, 0.1667, 0.2665], ["H", 0.3333, 0.5, 0.2665], ["H", 0.5, 0.8333, 0.2665], ["H", 0.6667, 0.6667, 0.2665], ["H", 0.6667, 0.1667, 0.2665], ["H", 0.8333, 0.5, 0.2665], ["H", 0.0, 0.8333, 0.2665], ["H", 1.0, 0.3333, 0.2665], ["O", 0.0232, 0.1978, 0.7104], ["O", 0.3409, 0.6906, 0.9595], ["O", 0.0075, 0.6487, 0.7036], ["Ta", 0.844, 0.5015, 0.685], ["O", 0.053, 0.084, 0.8112], ["O", 0.9189, 0.2664, 0.8474], ["O", 0.6284, 0.4697, 0.7909], ["O", 0.1737, 0.8197, 0.9595], ["O", 0.5057, 0.4789, 0.66], ["O", 0.4037, 0.7161, 0.6993], ["O", 0.0645, 0.5539, 0.8438], ["Ta", 0.1603, 0.5581, 0.7701], ["O", 0.2943, 0.8209, 0.8489], ["O", 0.3457, 0.3295, 0.707], ["Ta", 0.7204, 0.6227, 0.8188], ["O", 0.4726, 0.8909, 0.9074], ["Sr", 0.484, 0.5159, 0.7545], ["Ta", 0.9275, 0.9701, 0.7827], ["O", 0.478, 0.0042, 0.6608], ["O", 0.6719, 0.4739, 0.7099], ["O", 0.339, 0.1745, 0.66], ["O", 0.0306, 0.0319, 0.6622], ["Ta", 0.6664, 0.4212, 0.8833], ["O", 0.4324, 0.6556, 0.8608], ["Ta", 0.1312, 0.747, 0.8311], ["Ta", 0.8354, 0.3251, 0.9352], ["O", 0.2336, 0.6176, 0.6587], ["O", 0.7382, 0.2905, 0.7979], ["O", 0.6179, 0.4945, 0.8517], ["Ta", 0.6607, 0.6739, 0.9388], ["O", 0.8362, 0.4514, 0.9062], ["O", 0.346, 0.1765, 0.9566], ["Ta", 0.2114, 0.6927, 0.6937], ["O", 0.4044, 0.2527, 0.7659], ["O", 0.0063, 0.0167, 0.9611], ["Ta", 0.8559, 0.1226, 0.8766], ["O", 0.5193, 0.084, 0.7692], ["O", 0.0031, 0.4209, 0.7899], ["Ta", 0.8819, 0.3981, 0.8244], ["O", 0.9791, 0.2843, 0.9081], ["Sr", 0.2555, 0.0025, 0.7585], ["O", 0.0158, 0.9697, 0.7495], ["Ta", 0.545, 0.2629, 0.7896], ["O", 0.6135, 0.7763, 0.9121], ["O", 0.2954, 0.523, 0.7792], ["O", 0.2858, 0.9701, 0.9137], ["Ta", 0.5152, 0.3555, 0.687], ["O", 0.7034, 0.0281, 0.7158], ["O", 0.1824, 0.6752, 0.9094], ["O", 0.5229, 0.9768, 0.9591], ["O", 0.5023, 0.2698, 0.8992], ["O", 0.5735, 0.6678, 0.8068], ["Sr", 0.9854, 0.7143, 0.9172], ["O", 0.8329, 0.1672, 0.6603], ["O", 0.6765, 0.7376, 0.7203], ["Ta", 0.5945, 0.8268, 0.7036], ["O", 0.8349, 0.6445, 0.6616], ["O", 0.1806, 0.3178, 0.6586], ["O", 0.1917, 0.8375, 0.6634], ["O", 0.7099, 0.1413, 0.9079], ["Ta", 0.31, 0.8067, 0.9342], ["Sr", 0.9373, 0.8384, 0.6989], ["Ta", 0.1013, 0.0016, 0.8467], ["O", 0.8248, 0.6974, 0.9594], ["O", 0.4832, 0.1757, 0.7064], ["O", 0.1691, 0.1845, 0.913], ["O", 0.9759, 0.0553, 0.8659], ["O", 0.1532, 0.9233, 0.8131], ["O", 0.9752, 0.4642, 0.9587], ["Ta", 0.5993, 0.9708, 0.7747], ["O", 0.6887, 0.3088, 0.9584], ["Sr", 0.1953, 0.5049, 0.8787], ["Sr", 0.4868, 0.0476, 0.8629], ["O", 0.9482, 0.4657, 0.658], ["O", 0.5187, 0.8238, 0.7503], ["Ta", 0.0188, 0.1622, 0.9381], ["O", 0.8406, 0.1627, 0.9594], ["O", 0.1819, 0.7195, 0.7898], ["O", 0.872, 0.5757, 0.8214], ["O", 0.795, 0.03, 0.7761], ["Ta", 0.3191, 0.1483, 0.9162], ["Ta", 0.3492, 0.0204, 0.6856], ["O", 0.1616, 0.568, 0.7282], ["O", 0.6628, 0.8448, 0.6646], ["Ta", 0.5813, 0.78, 0.8407], ["O", 0.8434, 0.015, 0.9153], ["O", 0.7414, 0.764, 0.8491], ["O", 0.5137, 0.5313, 0.9589], ["O", 0.1339, 0.3127, 0.9619], ["O", 0.1926, 0.0393, 0.7049], ["O", 0.6858, 0.9793, 0.861], ["O", 0.662, 0.3472, 0.661], ["O", 0.7051, 0.5871, 0.9072], ["O", 0.8402, 0.3439, 0.7106], ["Ta", 0.1699, 0.193, 0.6871], ["Ta", 0.8534, 0.1912, 0.6996], ["O", 0.7323, 0.3377, 0.8565], ["O", 0.3023, 0.8738, 0.7148], ["O", 0.4616, 0.1851, 0.8236], ["O", 0.0394, 0.8169, 0.8619], ["O", 0.2587, 0.1057, 0.8682], ["Ta", 0.643, 0.9538, 0.9294], ["O", 0.8498, 0.7859, 0.7943], ["O", 0.5408, 0.8982, 0.8124], ["O", 0.6802, 0.8444, 0.9622]]}, "definitions": "The barrier for holes is the channel's valence edge less the insulator's, and that for electrons is the insulator's conduction edge less the channel's. By our own rule, the glass's valence edge passes over one filled level for every 20 anions, which in oxides usually puts it 0.2 to 0.7 eV under the highest, and with nitrogen can put it further. Its conduction edge passes over up to as many empty levels that are spread over fewer than ten atoms.", "run_times": ["r²SCAN and HSE06 on the channel's crystal (4 atoms): 11 s on 16 vCPUs (Intel Xeon).", "melt, quench and vibrations of the glass with PET-MAD, 6 runs (96 atoms): 1,939 to 2,238 s each on 4 vCPUs (AMD EPYC).", "r²SCAN relaxation of the glass in the DFT code, 6 runs (96 atoms): 175 to 608 s each on 16 vCPUs (AMD EPYC, Intel Xeon).", "levels of the glass in the DFT code, once with HSE06 and twice with dielectric-dependent PBE0, 6 runs (96 atoms): 215 to 542 s each on 16 vCPUs (AMD EPYC, Intel Xeon).", "melt and quench of the insulator on the channel with PET-MAD, 10 runs (273 atoms): 1,073 to 4,986 s each on 16 vCPUs (AMD EPYC).", "r²SCAN relaxation of the stack in the DFT code, 10 runs (363 atoms): 387 to 642 s each on 16 vCPUs (AMD EPYC, Intel Xeon)."]}